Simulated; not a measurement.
{"formula": "NdGa6", "space_group": "P4/nbm", "property": "phonon-limited electrical resistivity", "method": {"name": "An attempt at harmonic phonons and their coupling to the electrons by linear response in r²SCAN, without spin–orbit coupling", "program": "our DFT code", "known_error": "In our tests, several metals that have been made had an imaginary phonon in PBEsol, and of the 48 that didn't, three had one in r²SCAN."}, "notes": ["The remaining notes are on the crystal's structure and ground state.", "Nd is calculated as trivalent, with its 4f electrons held in the core, so their moment and levels are left out. Its PAW file is pslibrary's, regenerated with an added f projector that was set by agreement with VASP."], "structure": {"origin_choice": 2, "cell": {"a": 6.017, "c": 7.597}, "sites": [["Nd", "2c", 0.75, 0.25, 0], ["Ga", "4g", 0.25, 0.25, 0.1611], ["Ga", "8m", 0.0443, 0.9557, 0.3458]], "relaxed_in": "r²SCAN", "starting_structure": "a calculated one from the Materials Project"}, "values": {"resistivity_300K_microohm_cm": null}, "ground_state": {"method": "r²SCAN", "program": "our DFT code", "energy_above_hull_meV_per_atom": 0, "magnetic_order_without_4f_moments": "none"}, "notes_on_the_results": {"notes": ["No value is given. In r²SCAN it has an imaginary harmonic phonon, of 4.8i meV at Γ. The crystal may distort, or be held by its atoms' own motion, or the functional may be wrong. A mode this small can also come from too few k-points. Over the two modes of that frequency, Ga has 99% of the atoms' mean square displacement. That displacement is 92% in the plane of a and b. Of the mean square motion between Ga and its nearest neighbours (Ga), 1% is along the bonds and the rest across them."]}, "run_times": {"this_property": ["Our DFT code, r²SCAN single point, 2 runs (14 atoms): 9 s (36 k-points) and 20 s (320 k-points) on 4 vCPUs (AMD EPYC).", "Our DFT code, r²SCAN relaxation (14 atoms, 150 k-points, 3 steps): 5 s on 16 vCPUs (AMD EPYC).", "Our DFT code, r²SCAN DFPT electron–phonon coupling with its ground state, Boltzmann resistivity and Eliashberg equations, stopped early after an imaginary phonon (14 atoms, 108 k-points, 4-point q-mesh): 1.7 min on 60 vCPUs (Intel Xeon).", "Together these used 1.8 vCPU-hours."]}}